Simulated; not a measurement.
{"formula": "Sr3CoTaO7", "space_group": "Aea2", "property": "magnetic ground state among collinear orders", "method": {"name": "r²SCAN+U (U = 2.3 eV on Co)", "program": "dft", "known_error": "On oxides and halides with a U in our tests, it told rightly whether a magnet has a net moment or is an antiferromagnet in 158 of 184, missed measured ordered moments by 0.3 μB on average, and gave an order to 10 of 11 that really have none. Its competing phases and elements may have used any of our builds. Put on one zero, their energies agreed within 0.13 meV per atom in nine of ten, but about one magnetic run in fifty ended in another state."}, "notes": ["The moments are spins alone, and a site's is that within a sphere whose radius is about 0.4 of its atom's shortest bond.", "A label such as O1 counts that element's sites, in the structure's order.", "The values with spin–orbit coupling rest on a further run, with no atom moved and the spins started along c. All the others leave it out.", "In our tests on oxides, the gap in r²SCAN with a U missed measured ones by 0.5 eV on average, and was about as often too wide as too narrow."], "caution": "Some of these results are doubtful; see the notes after them.", "values": {"magnetic_order": "antiferromagnetic", "kind_of_order_is_decided_in_this_method": false, "net_moment_μB_per_formula_unit": 0.0, "site_moments_μB": {"Co": [2.85, -2.85], "O1": [0.13, -0.13], "O5": [0.11, -0.11]}, "with_spin_orbit": {"sizes_of_spin_moments_μB": {"Co": 2.85}}, "without_it_on_the_same_k_points": {"sizes_of_spin_moments_μB": {"Co": 2.85}}, "list_of_orders": [{"order": "the ground state's order (spins opposed in all of the Co–Co pairs at 3.88 Å, none at 5.48 Å and none at 11.13 Å)", "energy_meV_per_magnetic_atom": -200}, {"order": "spins opposed in all of the Co–Co pairs at 3.88 Å, none at 5.48 Å and all at 11.13 Å", "energy_meV_per_magnetic_atom": -200}, {"order": "spins opposed in half of the Co–Co pairs at 3.88 Å, half at 5.48 Å and all at 11.13 Å", "energy_meV_per_magnetic_atom": -108}, {"order": "spins opposed in half of the Co–Co pairs at 3.88 Å, half at 5.48 Å and none at 11.13 Å", "energy_meV_per_magnetic_atom": -108}, {"order": "parallel spins", "energy_meV_per_magnetic_atom": 0}]}, "structure": {"cell": {"a": 5.49, "b": 5.489, "c": 21.508}, "sites": [["Sr", "4a", 0, 0, 0], ["Sr", "4a", 0, 0, 0.1639], ["Sr", "4a", 0, 0, 0.3747], ["Co", "4a", 0, 0, 0.5764], ["Ta", "4a", 0, 0, 0.7766], ["O", "4a", 0, 0, 0.4832], ["O", "4a", 0, 0, 0.6884], ["O", "4a", 0, 0, 0.8723], ["O", "8b", 0.1975, 0.1976, 0.2797], ["O", "8b", 0.2379, 0.2398, 0.5849]], "relaxed_in": "r²SCAN+U (U = 2.3 eV on Co)", "starting_structure": "a calculated one from the Materials Project"}, "ground_state": {"method": "r²SCAN+U", "program": "dft", "energy_above_hull_meV_per_atom": 26}, "notes_on_the_results": {"notes": ["By their coarse meshes of k-points, the list's energies can be several meV off.", "The crystal's relaxation began in space group C2 with 24 atoms in the primitive cell, and ended within 0.03 Å of the higher symmetry of space group Aea2.", "Spins are opposed in all of the Co–Co pairs at 3.88 Å and in none at 5.49 Å. The spins form alternating (100) layers, 2.7 Å apart. The pairs that O bridges at over 140° are Co–O–Co at 3.88 Å (169°), all opposed.", "This is the lowest state found from nine collinear starts. The list's distances and energies, per Co, are from rougher runs with fewer k-points, on the structure relaxed from parallel spins. With the two compared states relaxed and with the full k-points, this state lies 202 meV per Co below parallel spins. The list leaves out further states, from −108 up. In the list, the state at 0 is a metal.", "The electrons with a U may settle in several states, and this is the lowest that a search found in this cell."]}}